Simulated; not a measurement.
{"formula": "BaLaF5", "space_group": "P4/mmm", "property": "refractive index and optical absorption", "method": {"name": "r²SCAN by independent particles, moved to HSE06's gap, without excitons, local fields, phonons or spin–orbit coupling", "program": "dft", "known_error": "In our tests on 54 crystals with direct gaps over 1.2 eV, it missed the refractive index measured below the gap by 3% on average, while Abbe numbers were about a quarter too high, and absorption near the edge was often only half the measured."}, "notes": ["r²SCAN misplaces the f levels of La, so the transitions from or to them are unreliable.", "The onsets rest on HSE06's gap, which is too narrow in such halides, and leave out excitons, which lower a real edge and so take back part of that error. In our tests on five, that gap lay from 1.5 eV under the measured edge of absorption to 0.3 above it.", "The remaining notes are on the crystal's structure and ground state.", "The gap of a halide in r²SCAN is typically 25 to 35% too narrow, by our tests."], "structure": {"cell": {"a": 4.077, "c": 6.548}, "sites": [["Ba", "1a", 0, 0, 0], ["La", "1d", 0.5, 0.5, 0.5], ["F", "1c", 0.5, 0.5, 0], ["F", "4i", 0, 0.5, 0.3]], "relaxed_in": "r²SCAN", "starting_structure": "a calculated one from the Alexandria database"}, "values": {"refractive_index_at_long_wavelengths": 1.57, "electronic_permittivity": 2.48, "refractive_index_at_589_nm": 1.58, "refractive_index_at_589_nm_by_polarisation": {"across c": 1.59, "along c": 1.57}, "birefringence_at_long_wavelengths": 0.013, "birefringence_at_589_nm": 0.013, "abbe_number": 93, "onset_of_direct_absorption_at_1_per_μm_eV": 8.14, "onset_above_band_gap_eV": 0.05, "onset_of_direct_absorption_at_10_per_μm_eV": 8.31, "direct_absorption_at_589_nm_per_μm": 0, "efficiency_of_an_ideal_solar_cell_0.5_μm_thick_by_direct_absorption_percent": 0.0}, "ground_state": {"method": "r²SCAN", "program": "dft", "energy_above_hull_meV_per_atom": 29, "magnetic_order": "none"}, "notes_on_the_results": {"notes": ["Every transition is moved up by 1.80 eV, which makes the least direct gap 8.09 eV, as in HSE06. That is also its band gap.", "The transition across r²SCAN's least direct gap, at X, is forbidden or nearly so: its Kane energy 2|p|²/m is under 0.01 eV. No transition at that point up to 3.0 eV higher has a mean Kane energy of 1 eV.", "The polarisations' onsets lie close together: their spread, from where one reaches 1 per μm to where all do, is 0.01 eV.", "Up to 15 eV, the mean ε₂, smoothed, has peaks of 0.37 at 8.4 eV, 1.8 at 10.0 eV, 4.1 at 13.0 eV and 3.2 at 14.8 eV."]}, "run_times": {"this_property": ["HSE06 single point with band energies (7 atoms, 75 k-points, bands at 7 k-points): 13 s on 16 vCPUs (AMD EPYC).", "r²SCAN single point with independent-particle optics, 2 runs (7 atoms, 150 k-points): 8 s (1 k-point for the optics, 33 empty bands) and 2.8 min (42 empty bands) on 4 vCPUs (AMD EPYC).", "Together these used 15 vCPU-minutes."]}}